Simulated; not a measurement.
{"formula": "Pb4MgTi2WO12", "space_group": "I4/mmm", "property": "electric field gradients and quadrupole couplings", "method": {"name": "r²SCAN", "program": "dft", "known_error": "In our tests on 74 crystals, 83 quadrupole couplings of various elements lay typically 10% from the measured ones, and within 25% four times in five, though small ones can be far off."}, "notes": ["The gradients are for atoms at rest. Vzz is the tensor's principal value of largest size. A coupling is the size of eQVzz/h, for the isotope's tabulated quadrupole moment Q (Stone, IAEA, INDC(NDS)-0833, 2021). A site's number counts its element's sites in the structure's order.", "Spin–orbit coupling is left out, which can move the gradients at and beside Pb and W. In our tests it moved some heavy elements' by next to nothing, and Bi's in Bi₂Se₃ by over half.", "We haven't compared a gradient at Pb and W with measurement, so the known error doesn't cover it.", "The remaining notes are on the crystal's structure and ground state.", "The gap in r²SCAN is typically 20 to 30% too narrow, by our tests."], "caution": "Some of these results are doubtful; see the notes after them.", "structure": {"cell": {"a": 5.598, "c": 15.931}, "sites": [["Pb", "8g", 0, 0.5, 0.1271], ["Mg", "2a", 0, 0, 0], ["Ti", "4e", 0, 0, 0.2433], ["W", "2b", 0, 0, 0.5], ["O", "4e", 0, 0, 0.1294], ["O", "4e", 0, 0, 0.3776], ["O", "8f", 0.25, 0.25, 0.25], ["O", "8h", 0.2595, 0.2595, 0]], "relaxed_in": "r²SCAN", "starting_structure": "a calculated one from the Materials Project"}, "values": {"sites": {"Pb": {"Vzz_1e21_V_per_m2": 1.73, "asymmetry": 0.79}, "Mg": {"Vzz_1e21_V_per_m2": 0.066, "asymmetry": 0.0, "isotope": "25Mg", "quadrupole_coupling_size_MHz": 0.315, "highest_NQR_line_MHz": 0.095}, "Ti": {"Vzz_1e21_V_per_m2": -0.94, "asymmetry": 0.0, "Vzz_axis": "along c (towards a neighbouring O)", "isotope": "49Ti", "quadrupole_coupling_size_MHz": 5.64, "highest_NQR_line_MHz": 1.21}, "W": {"Vzz_1e21_V_per_m2": 20.6, "asymmetry": 0.0}, "O1": {"Vzz_1e21_V_per_m2": -1.42, "asymmetry": 0.0, "isotope": "17O", "quadrupole_coupling_size_MHz": 0.877, "highest_NQR_line_MHz": 0.263}, "O2": {"Vzz_1e21_V_per_m2": 1.63, "asymmetry": 0.0, "isotope": "17O", "quadrupole_coupling_size_MHz": 1.01, "highest_NQR_line_MHz": 0.303}, "O3": {"Vzz_1e21_V_per_m2": 1.0, "asymmetry": 0.94, "isotope": "17O", "quadrupole_coupling_size_MHz": 0.616, "highest_NQR_line_MHz": 0.164}, "O4": {"Vzz_1e21_V_per_m2": 1.4, "asymmetry": 0.28, "isotope": "17O", "quadrupole_coupling_size_MHz": 0.868, "highest_NQR_line_MHz": 0.257}}}, "ground_state": {"method": "r²SCAN", "program": "dft", "energy_above_hull_meV_per_atom": 26, "magnetic_order": "none"}, "notes_on_the_results": {"notes": ["Where the asymmetry is near 1, Vzz's sign and axis say little."]}, "run_times": {"this_property": ["r²SCAN single point with electric field gradients (20 atoms, 147 k-points): 20 s on 4 vCPUs (Intel Xeon)."]}}